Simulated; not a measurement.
{"formula": "Bi2ZnPtO6", "space_group": "P2_1/c", "property": "effective masses", "method": {"name": "r²SCAN without spin–orbit coupling or phonons, as the bare bands' conductivity masses, averaged over each edge's carriers at 300 K", "program": "The DFT code and BoltzTraP2 26.3.1", "known_error": "In our tests against HSE06 with spin–orbit coupling, r²SCAN's mean masses were 8% off for the electrons of 12 semiconductors and 13% off for the holes of nine, which were mostly too light."}, "notes": ["A carrier's mass is the harmonic mean over directions.", "The distance to the next band is the least at one k-point, among the states within 0.1 eV of the edge.", "Spin–orbit coupling on its heavy atoms can change the masses markedly.", "Coordinates of k are in the reciprocal axes of the conventional cell.", "The remaining notes are on the crystal's structure and ground state.", "The gap of an oxide of Zn, Cd, In or tetravalent Sn in r²SCAN is often half the real one."], "caution": "Some of these results are doubtful; see the notes after them.", "structure": {"cell": {"a": 5.551, "b": 5.816, "c": 9.491, "beta": 124.14}, "sites": [["Bi", "4e", 0.2349, 0.0669, 0.7291], ["Zn", "2a", 0, 0, 0], ["Pt", "2d", 0.5, 0, 0.5], ["O", "4e", 0.1594, 0.0431, 0.256], ["O", "4e", 0.2048, 0.6762, 0.021], ["O", "4e", 0.3509, 0.2274, 0.0657]], "relaxed_in": "r²SCAN", "starting_structure": "a calculated one from the Alexandria database"}, "values": {"electron_mass_mₑ": 0.79, "electron_masses_by_direction_mₑ": {"at 4° from c": 0.66, "along b": 0.79, "at 4° from the normal to the bc plane": 0.97}, "electron_density_of_states_mass_mₑ": 1.6, "effective_density_of_conduction_states_at_300_K_per_cm3": 5.1e+19, "conduction_bottom_at": "Γ", "distance_to_the_next_conduction_band_eV": 0.0, "hole_mass_mₑ": 2.3, "hole_masses_by_direction_mₑ": {"at 18° from a": 1.2, "at 18° from the normal to the ab plane": 3.8, "along b": 5.0}, "hole_density_of_states_mass_mₑ": 5.6, "effective_density_of_valence_states_at_300_K_per_cm3": 3.3e+20, "valence_top_at": "zone-boundary point k = (0.5, 0, 0)", "distance_to_the_next_valence_band_eV": 0.0}, "ground_state": {"method": "r²SCAN", "program": "dft", "energy_above_hull_meV_per_atom": 44, "magnetic_order": "none"}, "notes_on_the_results": {"notes": ["With spin–orbit coupling the conduction bottom is at the zone-boundary point k = (0.5, 0.5, −0.5), so the electrons' masses may differ from these."]}, "run_times": {"this_property": ["r²SCAN single point with band energies, 6 runs (20 atoms, 36 k-points): from 12 s (bands at 126 k-points) to 26 s (bands at 320 k-points) on 16 vCPUs (AMD EPYC), summing to 1.8 min.", "BoltzTraP2, band interpolation and Boltzmann transport (20 atoms, 6 bands, 698 irreducible k-points): 26 s on 4 vCPUs (Intel Xeon).", "Together these used 30 vCPU-minutes."]}}